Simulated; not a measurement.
{"material": "amorphous SiO₂/largely crystalline HfO₂ with an oxide layer of 75% Ti and 25% In", "family": "dipole layers between amorphous silica and largely crystalline hafnia", "design": {"dopant": "In", "codopant": "Ti", "share": 75}, "added_cations_1e14_per_cm2": {"In": 1.81, "Ti": 5.44}, "method": "Learned potentials made this structure. NEP89 quenched the two films, and PET-MAD relaxed them, and then, with every mass set to 25 u, melted the middle of the stack at 5000 K, held it at 3200 K for 4.5 ps, cooled it to 1400 K in 9 ps and then to 100 K, and relaxed it. r²SCAN at 500 eV (PAW, Γ point, dipole correction) then relaxed it for up to 12 steps, towards 0.12 eV/Å. Atoms tagged 0 stayed where the potentials put them, and those tagged 2 moved as one body. The undoped stacks' and crystalline oxides' values were calculated beforehand in the DFT code, with the same PAW files. A threshold shift is the vacuum step of a blank, which is the same stack with a layer of HfO₂, less this stack's.", "check_against_measurements": "This method missed its check: for six elements, differences between mean shifts were 0.32 V off, where 0.25 was allowed and predicting no change gives 0.44. That supports a large change's direction, and not its size. The other quantities are unchecked. No measured shift was compared for In. Measured with Ti alone, in other stacks: about +0.25 V for 1 nm of its oxide (Maeng et al., Applied Physics Letters 96, 082905, 2010).", "limits": "There is no silicon channel, gate metal or fixed charge, and the layer was put at the interface by hand. The potentials have no explicit long-range electrostatics. PET-MAD's energies favour large dipoles more than r²SCAN's do, so it probably exaggerates differences between layers. The slab's free faces can set its gap. The melt's height is fixed by an assumed volume for each oxide, which the added thickness mostly repeats.", "note": "This is one small glass. Its step scatters from glass to glass by 0.6 to 1.2 V, depending on the layer, so only the mean of many is a prediction. A state's shares are as the DFT code divides it among the atoms, and another division would give other shares.", "zero_of_the_shifts": "The blank only adds HfO₂ to HfO₂, which should shift nothing, yet its vacuum step lies 0.26 ± 0.05 V from that of the stack with no layer, for an unknown cause. So the zero of these shifts is unsure by about that much, and those from the blank were mostly more negative than the measured ones. This layer's mean shift is negative from the blank and positive from the stack with no layer, so the calculation doesn't show which way it moves a threshold.", "threshold_shift_of_all_cells_V": {"mean": -0.133, "standard_error": 0.06, "cells": 127, "mean_from_the_stack_with_no_layer": 0.128}, "r2SCAN": {"vacuum_step_hafnia_less_silica_eV": -1.125, "slab_gap_eV": 3.068, "highest_filled_state_shares": {"O": 0.95, "Si": 0.0, "Hf": 0.04, "In": 0.0, "Ti": 0.0}, "lowest_empty_state_shares": {"O": 0.21, "Si": 0.0, "Hf": 0.02, "In": 0.03, "Ti": 0.73}, "threshold_shift_V": -0.7, "largest_force_left_eV_per_angstrom": 0.116, "dopants": {"In": {"effective_coordination_number": 4.37, "oxygen_bond_angstrom": 2.099, "share_of_its_oxygens_on_Si": 0.25, "share_of_its_oxygens_on_Hf": 0.38}, "Ti": {"effective_coordination_number": 4.23, "oxygen_bond_angstrom": 1.861, "share_of_its_oxygens_on_Si": 0.17, "share_of_its_oxygens_on_Hf": 0.7}}, "Si_O_Si_bridges": 45, "oxygens_on_one_Si": 6, "O_O_bonds": 0}, "structure_from_the_learned_potentials": {"cell_angstrom": [10.5, 10.5, 29.0], "elements": "O Si O O O O O O Si Si O O O Si O O O Si O O Si O O O Si Si O Si Si Si Si O O O O O O Si Si O Si O Si O O O O O Si Si O O O Si O O O Si O O Si O Si O O Si Si O O O O O Hf O O O Hf O O O O O O O O O Hf O Hf O O O O O O O Hf O O O O O Hf O Hf O O O Hf O Hf Hf Hf O O O Hf O Hf Hf O O O Hf Hf O Hf O Hf O O Hf O O O Hf O Hf Hf Hf O Hf O O O O O O O O O In Ti In Ti O O O Ti Ti O Ti Ti O O O O", "tags": "11000011000111110101000110110001100010001001010111000100100101010110100021211122221122221212212211122111121222221212111121122122212211111212211111111111111111111111111", "positions_angstrom": [[0.184, 4.543, 11.974], [0.717, 1.23, 9.383], [7.84, 9.416, 5.786], [8.157, 5.403, 7.576], [1.144, 0.239, 6.033], [3.814, 4.537, 5.774], [5.765, 8.976, 10.64], [6.531, 0.945, 9.911], [5.002, 1.686, 6.309], [2.759, 5.348, 6.736], [5.724, 2.92, 5.563], [3.803, 1.587, 11.699], [4.086, 0.033, 9.522], [4.771, 8.624, 11.908], [6.172, 6.108, 12.784], [4.076, 7.142, 11.735], [7.448, 3.324, 9.084], [9.28, 5.223, 11.552], [1.737, 1.59, 8.155], [3.506, 9.619, 11.94], [8.158, 5.497, 5.948], [0.932, 2.723, 5.835], [3.029, 6.828, 6.155], [9.157, 5.082, 9.934], [10.158, 8.18, 11.837], [9.995, 9.21, 8.839], [9.859, 8.656, 10.321], [0.909, 3.155, 11.59], [6.322, 9.556, 6.352], [4.019, 7.942, 6.771], [8.679, 4.283, 8.626], [5.411, 5.714, 10.096], [9.26, 6.799, 11.94], [1.177, 5.092, 6.635], [6.14, 9.698, 7.97], [0.122, 8.522, 5.79], [1.065, 3.501, 15.924], [4.744, 5.787, 8.633], [5.435, 4.437, 6.017], [9.903, 0.354, 8.888], [5.011, 5.858, 11.652], [5.652, 0.36, 5.692], [0.051, 3.935, 6.413], [4.674, 4.31, 12.192], [9.838, 3.474, 7.808], [4.949, 3.129, 9.995], [8.956, 8.503, 7.826], [1.668, 0.4, 10.448], [3.218, 0.302, 10.873], [6.153, 2.367, 9.202], [4.578, 7.365, 8.207], [5.369, 8.294, 5.939], [9.338, 4.465, 5.459], [6.426, 7.329, 13.975], [8.583, 6.984, 5.548], [2.973, 9.179, 6.68], [0.221, 2.51, 10.24], [1.333, 9.26, 6.637], [5.412, 1.902, 7.854], [2.422, 3.638, 11.111], [9.041, 8.372, 6.204], [5.698, 8.586, 13.235], [1.845, 1.586, 6.536], [10.042, 9.426, 12.924], [5.596, 4.886, 7.58], [3.929, 3.116, 11.242], [5.671, 10.119, 9.468], [3.397, 1.702, 6.126], [1.008, 9.976, 15.132], [3.217, 5.222, 8.319], [0.969, 8.95, 8.194], [6.674, 5.241, 5.319], [6.427, 7.662, 23.255], [3.755, 2.499, 20.104], [10.383, 5.924, 23.628], [10.115, 4.129, 18.424], [8.338, 0.54, 16.582], [8.044, 0.702, 18.592], [2.325, 9.42, 23.676], [5.13, 9.412, 23.625], [2.644, 4.165, 21.852], [10.424, 4.176, 21.665], [3.574, 9.367, 20.065], [6.442, 2.83, 19.601], [2.326, 5.914, 23.669], [7.9, 0.666, 21.864], [6.426, 0.663, 23.252], [7.572, 9.416, 23.681], [1.106, 4.012, 19.609], [10.431, 0.667, 21.668], [6.5, 1.157, 16.321], [10.376, 2.427, 23.619], [2.65, 0.665, 21.86], [7.728, 3.84, 17.353], [5.181, 7.657, 21.666], [7.902, 7.67, 21.87], [2.992, 0.711, 19.298], [3.038, 8.182, 14.467], [5.656, 6.928, 15.367], [5.173, 4.162, 21.659], [2.32, 2.419, 23.67], [8.121, 4.311, 12.267], [6.336, 0.663, 19.684], [5.324, 4.482, 17.34], [5.769, 2.861, 15.882], [10.432, 7.681, 21.676], [1.208, 1.944, 19.541], [7.896, 4.171, 21.858], [3.764, 5.914, 22.142], [7.567, 2.416, 23.67], [9.014, 5.92, 22.154], [1.176, 4.168, 23.248], [3.723, 7.271, 16.065], [5.179, 0.658, 21.664], [3.836, 2.684, 15.83], [5.129, 5.908, 23.62], [5.85, 7.37, 19.467], [6.712, 4.562, 14.981], [2.683, 7.732, 19.17], [10.048, 7.604, 19.414], [5.125, 2.415, 23.617], [10.277, 0.434, 17.493], [3.967, 6.072, 20.015], [1.182, 7.67, 23.258], [1.177, 0.669, 23.253], [6.477, 5.393, 19.675], [3.766, 9.415, 22.147], [7.572, 5.913, 23.679], [9.01, 2.42, 22.145], [9.224, 9.365, 20.099], [10.382, 9.428, 23.639], [3.76, 2.416, 22.14], [4.816, 0.755, 18.555], [2.45, 0.339, 17.419], [9.92, 7.946, 17.475], [8.092, 4.101, 19.368], [9.095, 2.44, 20.12], [6.422, 4.164, 23.247], [9.979, 0.662, 19.475], [9.018, 9.42, 22.159], [2.65, 7.668, 21.863], [4.838, 4.147, 19.372], [0.284, 7.315, 14.866], [8.997, 5.957, 20.031], [7.956, 7.362, 14.279], [3.034, 5.526, 15.763], [9.172, 1.917, 15.303], [0.878, 2.098, 12.785], [2.704, 4.13, 18.375], [6.475, 9.183, 19.785], [8.586, 9.37, 15.698], [9.629, 3.85, 16.32], [2.68, 3.908, 16.475], [10.385, 0.822, 13.976], [6.907, 5.628, 16.7], [1.219, 6.358, 19.522], [2.169, 8.041, 17.184], [4.44, 7.583, 18.035], [1.167, 9.704, 17.072], [9.22, 7.6, 15.726], [6.052, 2.508, 13.791], [6.605, 4.063, 13.268], [1.334, 8.436, 13.942], [8.76, 5.779, 16.176], [1.135, 9.285, 19.171], [7.034, 7.007, 17.775], [1.188, 7.774, 12.21]]}, "structure_after_r2SCAN": {"cell_angstrom": [10.5, 10.5, 29.0], "elements": "O Si O O O O O O Si Si O O O Si O O O Si O O Si O O O Si Si O Si Si Si Si O O O O O O Si Si O Si O Si O O O O O Si Si O O O Si O O O Si O O Si O Si O O Si Si O O O O O Hf O O O Hf O O O O O O O O O Hf O Hf O O O O O O O Hf O O O O O Hf O Hf O O O Hf O Hf Hf Hf O O O Hf O Hf Hf O O O Hf Hf O Hf O Hf O O Hf O O O Hf O Hf Hf Hf O Hf O O O O O O O O O In Ti In Ti O O O Ti Ti O Ti Ti O O O O", "tags": "11000011000111110101000110110001100010001001010111000100100101010110100021211122221122221212212211122111121222221212111121122122212211111212211111111111111111111111111", "positions_angstrom": [[0.208, 4.48, 12.004], [0.728, 1.207, 9.385], [7.84, 9.416, 5.786], [8.157, 5.403, 7.576], [1.144, 0.239, 6.033], [3.814, 4.537, 5.774], [5.781, 8.956, 10.626], [6.554, 0.929, 9.905], [5.002, 1.686, 6.309], [2.759, 5.348, 6.736], [5.724, 2.92, 5.563], [3.802, 1.557, 11.696], [4.103, 0.023, 9.52], [4.803, 8.586, 11.899], [6.212, 6.031, 12.709], [4.099, 7.111, 11.71], [7.448, 3.324, 9.084], [9.329, 5.168, 11.522], [1.737, 1.59, 8.155], [3.536, 9.584, 11.936], [8.158, 5.497, 5.948], [0.932, 2.723, 5.835], [3.029, 6.828, 6.155], [9.229, 5.061, 9.905], [10.214, 8.09, 11.772], [9.995, 9.21, 8.839], [9.847, 8.622, 10.296], [0.942, 3.11, 11.578], [6.322, 9.556, 6.352], [4.019, 7.942, 6.771], [8.679, 4.283, 8.626], [5.417, 5.673, 10.082], [9.297, 6.735, 11.901], [1.177, 5.092, 6.635], [6.14, 9.698, 7.97], [0.122, 8.522, 5.79], [1.167, 3.306, 15.708], [4.744, 5.787, 8.633], [5.435, 4.437, 6.017], [9.903, 0.354, 8.888], [5.009, 5.813, 11.632], [5.652, 0.36, 5.692], [0.051, 3.935, 6.413], [4.648, 4.276, 12.177], [9.838, 3.474, 7.808], [4.969, 3.095, 9.999], [8.956, 8.503, 7.826], [1.683, 0.353, 10.428], [3.231, 0.268, 10.871], [6.168, 2.349, 9.198], [4.578, 7.365, 8.207], [5.369, 8.294, 5.939], [9.338, 4.465, 5.459], [6.498, 7.23, 13.893], [8.583, 6.984, 5.548], [2.973, 9.179, 6.68], [0.225, 2.48, 10.24], [1.333, 9.26, 6.637], [5.412, 1.902, 7.854], [2.43, 3.608, 11.045], [9.041, 8.372, 6.204], [5.767, 8.516, 13.2], [1.845, 1.586, 6.536], [10.159, 9.31, 12.87], [5.596, 4.886, 7.58], [3.925, 3.08, 11.22], [5.684, 10.107, 9.47], [3.397, 1.702, 6.126], [1.177, 9.781, 15.0], [3.217, 5.222, 8.319], [0.969, 8.95, 8.194], [6.674, 5.241, 5.319], [6.531, 7.379, 23.083], [3.842, 2.236, 19.931], [10.487, 5.641, 23.456], [10.228, 3.846, 18.255], [8.442, 0.335, 16.427], [8.144, 0.446, 18.43], [2.429, 9.137, 23.504], [5.234, 9.128, 23.453], [2.748, 3.882, 21.68], [10.528, 3.892, 21.493], [3.672, 9.079, 19.9], [6.542, 2.558, 19.436], [2.43, 5.631, 23.498], [8.004, 0.382, 21.692], [6.53, 0.38, 23.08], [7.676, 9.133, 23.51], [1.217, 3.729, 19.444], [10.534, 0.384, 21.496], [6.602, 0.924, 16.117], [10.48, 2.144, 23.447], [2.753, 0.382, 21.688], [7.834, 3.591, 17.195], [5.284, 7.374, 21.495], [8.006, 7.387, 21.699], [3.1, 0.432, 19.146], [3.147, 7.96, 14.318], [5.755, 6.784, 15.276], [5.277, 3.878, 21.487], [2.424, 2.136, 23.498], [8.145, 4.238, 12.158], [6.444, 0.381, 19.531], [5.432, 4.2, 17.184], [5.837, 2.607, 15.679], [10.536, 7.398, 21.504], [1.315, 1.658, 19.379], [8.0, 3.888, 21.687], [3.868, 5.631, 21.97], [7.671, 2.133, 23.498], [9.118, 5.637, 21.983], [1.28, 3.885, 23.076], [3.808, 7.044, 15.917], [5.283, 0.375, 21.492], [3.914, 2.409, 15.658], [5.233, 5.624, 23.448], [5.95, 7.101, 19.297], [6.719, 4.391, 14.855], [2.774, 7.442, 19.017], [10.143, 7.324, 19.263], [5.229, 2.132, 23.446], [10.39, 0.176, 17.338], [4.064, 5.786, 19.841], [1.286, 7.387, 23.086], [1.28, 0.386, 23.081], [6.58, 5.117, 19.491], [3.869, 9.132, 21.975], [7.676, 5.63, 23.508], [9.113, 2.137, 21.973], [9.322, 9.088, 19.93], [10.486, 9.145, 23.467], [3.864, 2.132, 21.969], [4.922, 0.481, 18.406], [2.551, 0.067, 17.28], [10.005, 7.68, 17.333], [8.19, 3.82, 19.213], [9.203, 2.168, 19.952], [6.526, 3.881, 23.075], [10.076, 0.386, 19.313], [9.122, 9.137, 21.987], [2.754, 7.384, 21.692], [4.935, 3.865, 19.202], [0.383, 7.126, 14.727], [9.096, 5.679, 19.86], [8.035, 7.232, 14.153], [3.216, 5.271, 15.576], [9.286, 1.726, 15.182], [0.988, 2.025, 12.744], [2.789, 3.86, 18.182], [6.577, 8.909, 19.635], [8.742, 9.18, 15.552], [9.741, 3.647, 16.167], [2.78, 3.666, 16.288], [10.563, 0.666, 13.904], [6.995, 5.368, 16.591], [1.314, 6.068, 19.362], [2.242, 7.753, 17.036], [4.528, 7.309, 17.881], [1.268, 9.439, 16.934], [9.313, 7.392, 15.597], [6.119, 2.352, 13.59], [6.629, 3.95, 13.139], [1.442, 8.249, 13.814], [8.822, 5.546, 15.993], [1.231, 8.991, 19.012], [7.157, 6.788, 17.623], [1.252, 7.648, 12.058]]}, "run_times": ["melt and quench of 2 cells with the learned potential PET-MAD, 64 runs (167 atoms): 2,274 to 6,223 s each on 4 vCPUs (AMD EPYC, Intel Xeon).", "r²SCAN relaxation, 128 runs (167 atoms): 106 to 886 s each on 16 vCPUs (AMD EPYC, Intel Xeon).", "HSE06 single point, 4 runs (167 atoms): 436 to 831 s each on 16 vCPUs (AMD EPYC, Intel Xeon)."]}